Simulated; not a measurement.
{"material": "amorphous Hf₄₂Al₄₀Zr₁₈ oxide", "family": "amorphous high-κ oxides", "design": {"base": "Hf", "second": "Al", "second_percent": 40, "third": "Zr", "third_percent": 18, "fourth": null, "fourth_percent": 0, "nitrogen": 0}, "nominal_atomic_percent": {"Al": 14.29, "Hf": 15.0, "O": 64.29, "Zr": 6.43}, "method": "One cell of this glass, which learned potentials quenched from the melt and DFT then relaxed. One cell's values scatter about the glass's. Springs kept the hot anions from pairing. So fast a quench leaves more disorder than a real glass has, and the composition may really crystallise or unmix. VASP then calculated the cells in r²SCAN+rVV10 at one k-point, without spin. A cell counts as relaxed if no force is over 0.15 eV/Å. A learned potential proposes how the ions follow a strain or a field, and directions in which it slides are pinned. That can leave one cell's modulus a fifth too high. The moduli are Voigt's averages, an upper bound. Neighbours are counted within 1.32 times the cation's usual distance to its three nearest anions, and their means are over the cations. The mean bond length averages each kind of bond's median. The formation energy is from the elements' crystals and molecules, whose runs had their own cutoff and k-meshes, with no correction. The electrons' responses are plain r²SCAN's. The spectrum is of independent electrons on a finer mesh, with the empty bands raised by HSE06's shift. Tauc's line is fitted where α is 30,000 to 200,000 per cm, and no gap is given where it ends well below the cells' lowest transitions. The index is at 633 nm, from ε∞ in a finite field, with that spectrum's dispersion.", "check_against_measurements": {"summary": "Against measurements on dense films and bulk glasses of oxides and oxynitrides, this method's mean error, and its root-mean-square error in a change, were: density 1% low and 5% (45 cases); Young's modulus 18% low and 21% (29 cases); index 1% high and 3% (34 cases); dielectric constant κ 3% low and 37% (76 cases); Tauc gap 13% low and 23% (31 cases, and 1 with no value). Over amorphous materials of all sorts, they were 1% high and 2% for 50 bond lengths, and 1% high and 13% for 53 coordination numbers. No formation energy or thermal conductivity was compared.", "properties": {"density": {"bar": "met", "least_change_taken_as_resolved": "12%"}, "Young's modulus": {"bar": "missed, with an error in a change of 21% (23% among films), against a bar of 11% and 64% for predicting no change", "least_change_taken_as_resolved": "26%"}, "refractive index": {"bar": "missed, with an error in a change of 4.1% among films, against a bar of 3.5% and 19% for predicting no change", "least_change_taken_as_resolved": "7%"}, "dielectric constant κ": {"bar": "missed, with an error in a change of 37% (45% among films), against a bar of 15% and 90% for predicting no change", "least_change_taken_as_resolved": "57%"}, "Tauc gap": {"bar": "missed, with an error in a change of 23%, against a bar of 9% and 39% for predicting no change", "least_change_taken_as_resolved": "26%"}, "mean bond length": {"bar": "missed, with an error in a change of 2.7% among films, against a bar of 2% and 22% for predicting no change", "least_change_taken_as_resolved": "4%"}, "mean coordination number": {"bar": "missed, with an error in a change of 13% (15% among films), against a bar of 10% and 69% for predicting no change", "least_change_taken_as_resolved": "17%"}}}, "atoms_in_the_cell": {"Al": 14, "Hf": 15, "O": 63, "Zr": 6}, "density_g_per_cm3": 7.015, "youngs_modulus_gpa": 157.546, "mean_coordination": 6.086, "mean_bond_length_angstrom": 2.042, "formation_energy_ev_per_atom": -3.568, "bulk_modulus_gpa": 134.785, "shear_modulus_gpa": 60.354, "failures": [], "structure_from_the_learned_potential": {"cubic_cell_side_angstrom": 10.307, "positions_angstrom": {"Al": [[2.853, 2.026, 0.224], [4.096, 3.963, 8.229], [2.408, 7.38, 2.833], [0.43, 7.564, 0.408], [5.832, 8.514, 4.615], [4.554, 2.989, 4.888], [3.693, 10.259, 3.035], [6.101, 9.777, 1.108], [2.486, 4.694, 0.833], [0.005, 8.285, 3.767], [0.374, 0.619, 1.169], [5.714, 1.572, 9.206], [5.37, 6.373, 10.261], [5.247, 2.298, 1.98]], "Hf": [[2.788, 5.144, 5.871], [8.129, 2.068, 0.695], [3.406, 9.219, 10.279], [2.612, 6.444, 8.732], [2.066, 2.69, 3.169], [9.733, 4.985, 1.825], [7.259, 7.311, 2.199], [7.273, 2.409, 6.923], [7.53, 3.28, 3.935], [4.716, 5.497, 3.236], [8.138, 0.115, 3.554], [9.451, 5.454, 5.704], [0.379, 3.48, 8.624], [8.607, 6.006, 9.115], [9.021, 9.82, 9.361]], "O": [[5.944, 5.74, 1.56], [4.207, 5.626, 7.467], [1.906, 8.077, 9.751], [8.455, 1.733, 4.968], [4.295, 9.359, 4.468], [9.299, 2.611, 7.227], [6.115, 2.303, 5.251], [1.32, 1.979, 7.614], [9.452, 1.042, 2.308], [3.759, 1.607, 3.812], [5.449, 0.865, 7.448], [3.232, 6.728, 4.391], [1.139, 5.827, 10.294], [3.644, 3.019, 6.494], [9.583, 7.759, 9.194], [5.966, 3.732, 7.793], [3.228, 4.073, 4.084], [0.046, 9.313, 0.641], [3.624, 3.099, 1.483], [7.519, 9.02, 8.168], [2.002, 0.178, 5.952], [6.184, 8.024, 0.676], [9.843, 5.164, 7.765], [8.773, 8.489, 2.938], [1.219, 4.226, 2.17], [7.682, 4.286, 5.839], [0.931, 4.793, 5.377], [1.691, 3.273, 10.171], [9.142, 4.139, 10.081], [4.682, 0.539, 1.652], [5.071, 4.895, 5.259], [9.92, 7.354, 5.251], [1.708, 8.717, 3.948], [2.134, 7.014, 6.828], [4.375, 7.626, 9.291], [2.141, 4.536, 7.943], [3.89, 5.125, 9.878], [6.131, 6.911, 3.865], [8.493, 3.461, 2.111], [5.617, 3.632, 3.166], [7.497, 1.574, 8.847], [7.202, 9.415, 5.333], [3.222, 6.027, 1.923], [3.514, 9.371, 7.576], [3.233, 8.797, 1.952], [6.604, 6.041, 8.986], [5.288, 10.125, 9.738], [5.395, 7.753, 6.304], [2.538, 0.537, 9.575], [1.96, 1.123, 1.739], [6.93, 1.595, 2.677], [6.435, 9.247, 2.865], [9.78, 10.025, 7.47], [8.03, 6.687, 6.873], [9.744, 9.816, 4.839], [8.778, 5.269, 3.667], [8.753, 6.53, 0.914], [9.897, 1.385, 10.032], [0.676, 7.142, 2.29], [7.703, 10.303, 0.601], [4.05, 2.387, 9.11], [0.781, 2.22, 4.471], [6.128, 2.461, 0.424]], "Zr": [[6.165, 5.659, 6.779], [0.094, 1.246, 6.02], [5.556, 9.12, 7.838], [3.095, 1.105, 7.459], [2.799, 8.595, 5.714], [8.738, 8.652, 6.405]]}}, "structure_relaxed_by_dft": {"cubic_cell_side_angstrom": 10.295, "positions_angstrom": {"Al": [[2.857, 2.014, 0.219], [4.092, 3.961, 8.231], [2.404, 7.368, 2.831], [0.413, 7.555, 0.408], [5.83, 8.497, 4.615], [4.547, 2.986, 4.876], [3.692, 10.24, 3.038], [6.098, 9.772, 1.104], [2.48, 4.679, 0.831], [0.005, 8.284, 3.768], [0.374, 0.61, 1.178], [5.716, 1.584, 9.187], [5.358, 6.373, 10.246], [5.243, 2.291, 1.985]], "Hf": [[2.787, 5.13, 5.866], [8.128, 2.086, 0.695], [3.418, 9.206, 10.279], [2.596, 6.441, 8.718], [2.063, 2.683, 3.158], [9.732, 4.995, 1.816], [7.246, 7.305, 2.198], [7.261, 2.396, 6.901], [7.524, 3.284, 3.926], [4.706, 5.489, 3.227], [8.121, 0.117, 3.555], [9.439, 5.443, 5.7], [0.375, 3.483, 8.615], [8.594, 6.005, 9.1], [9.01, 9.82, 9.352]], "O": [[5.93, 5.733, 1.55], [4.198, 5.62, 7.461], [1.912, 8.057, 9.776], [8.442, 1.731, 4.973], [4.298, 9.35, 4.468], [9.293, 2.638, 7.21], [6.103, 2.299, 5.236], [1.318, 1.981, 7.609], [9.434, 1.036, 2.306], [3.768, 1.606, 3.798], [5.467, 0.876, 7.434], [3.229, 6.719, 4.381], [1.105, 5.808, 10.286], [3.633, 3.02, 6.482], [9.581, 7.755, 9.162], [5.952, 3.717, 7.789], [3.222, 4.066, 4.067], [0.033, 9.299, 0.645], [3.62, 3.094, 1.478], [7.516, 9.002, 8.163], [1.999, 0.177, 5.946], [6.148, 8.02, 0.684], [9.841, 5.176, 7.757], [8.758, 8.473, 2.947], [1.217, 4.214, 2.162], [7.665, 4.282, 5.83], [0.929, 4.777, 5.37], [1.693, 3.26, 10.16], [9.125, 4.136, 10.07], [4.673, 0.532, 1.643], [5.053, 4.886, 5.253], [9.922, 7.339, 5.248], [1.71, 8.717, 3.937], [2.129, 7.005, 6.822], [4.362, 7.62, 9.272], [2.139, 4.527, 7.94], [3.88, 5.123, 9.866], [6.125, 6.898, 3.866], [8.513, 3.455, 2.123], [5.614, 3.635, 3.158], [7.504, 1.576, 8.835], [7.194, 9.392, 5.341], [3.204, 6.009, 1.919], [3.521, 9.367, 7.559], [3.256, 8.766, 1.965], [6.591, 6.043, 8.972], [5.29, 10.124, 9.716], [5.376, 7.73, 6.289], [2.545, 0.529, 9.559], [1.969, 1.101, 1.741], [6.917, 1.598, 2.676], [6.426, 9.237, 2.865], [9.759, 10.032, 7.461], [8.021, 6.676, 6.864], [9.734, 9.803, 4.834], [8.763, 5.277, 3.662], [8.742, 6.541, 0.901], [9.892, 1.385, 10.027], [0.668, 7.128, 2.292], [7.696, 0.001, 0.604], [4.046, 2.383, 9.099], [0.775, 2.212, 4.458], [6.122, 2.454, 0.427]], "Zr": [[6.154, 5.652, 6.773], [0.095, 1.251, 6.015], [5.558, 9.115, 7.82], [3.086, 1.109, 7.444], [2.806, 8.58, 5.71], [8.744, 8.636, 6.405]]}}, "run_times": ["melt and quench on the learned potential PET-MAD-S 1.6 (with VASP's single points, to correct its pressure), 6 runs (98 to 101 atoms): 3,553 to 6,441 s each on 4 vCPUs (AMD EPYC, Intel Xeon).", "r²SCAN+rVV10 relaxation in VASP, 6 runs (98 to 101 atoms): 287 to 472 s each on 16 vCPUs (AMD EPYC).", "r²SCAN response to a field in VASP, 4 runs (98 to 101 atoms): 1,171 to 2,172 s each on 16 vCPUs (AMD EPYC).", "r²SCAN+rVV10 force constants in VASP, 4 runs (98 to 101 atoms): 373 to 695 s each on 16 vCPUs (AMD EPYC, Intel Xeon).", "r²SCAN+rVV10 elastic constants in VASP, 6 runs (98 to 101 atoms): 635 to 1,006 s each on 16 vCPUs (AMD EPYC, Intel Xeon).", "HSE06 levels in VASP, 4 runs (98 to 101 atoms): 140 to 224 s each on 16 vCPUs (AMD EPYC, Intel Xeon).", "r²SCAN optical spectrum in VASP, 4 runs (98 to 101 atoms): 529 to 930 s each on 16 vCPUs (AMD EPYC, Intel Xeon)."]}